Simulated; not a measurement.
{"formula": "V4Ru4Rh5", "space_group": "I4/m", "property": "optical response and colour of a metal", "method": {"name": "r²SCAN", "program": "dft", "known_error": "In our tests on 21 metals, its reflectance near 633 nm missed the measured one by 4 percentage points in the median, but by 19 to 28 in copper, TiN and AuAl₂, and in an earlier test by 38 in VN."}, "notes": ["The spectrum is that of independent particles, without local fields or spin–orbit coupling. The free electrons' damping isn't calculated, but taken as 0.1 eV. The transitions between bands are smeared by 0.1 eV, and their lifetimes, which would smooth peaks and dips, are left out.", "A reflectance is a flat surface's at normal incidence, and the colour is that of its mirror reflection in daylight. They and ε are means over polarisations. The film is free-standing and has that mean ε, and the sunlight is AM1.5G. The sphere is far smaller than the wavelength, and a value for a range is a mean over photon energy.", "The lowest plasmon is taken as the first energy at which ε₁ rises through zero with an ε₂ under 2, or under 5 if that zero is sharp. The strongest peak of energy loss can lie far higher. Over 8 eV ε₁ often grazes zero, so the plasmon can be many eV wide, and another zero could have counted. Its energy hasn't been tested against measurement."], "structure": {"cell": {"a": 9.61, "c": 3.797}, "sites": [["V", "8h", 0.1371, 0.2322, 0], ["Ru", "8h", 0.0875, 0.6117, 0], ["Rh", "2a", 0, 0, 0], ["Rh", "8h", 0.3085, 0.45, 0]], "relaxed_in": "r²SCAN", "starting_structure": "a calculated one from the Alexandria database"}, "values": {"unscreened_plasma_energy_of_free_electrons_eV": 3.44, "least_unscreened_plasma_energy_over_polarisations_eV": 3.11, "polarisation_of_plasmon_and_onset": "along c", "lowest_plasmon_eV": 9.83, "interband_onset_eV": null, "reflectance_percent": {"450 nm": 71, "550 nm": 71, "633 nm": 70, "650 nm": 70}, "permittivity_at_633_nm": {"ε1": -7.5, "ε2": 51}, "interband_ε2": {"0.5 eV": 153, "0.75 eV": 94, "1 eV": 73, "1.25 eV": 64, "1.5 eV": 63, "2 eV": 50, "3 eV": 29, "5 eV": 6.9}, "plasmonic_quality_−ε1/ε2_at_633_nm": 0.15, "colour_CIELAB": {"L*": 87, "a*": 0, "b*": 0, "C*": 1}, "sunlight_absorbed_by_an_opaque_piece_percent": 28, "daylight_through_a_10_nm_film_percent": 7, "width_of_hyperbolic_range_eV": 0.0, "absorption_of_a_small_sphere_in_water_um2_per_um3": {"400 to 700 nm": 6.2, "700 to 1350 nm": 2.2}, "mean_interband_ε2_from_800_to_2500_nm": 83}, "ground_state": {"method": "r²SCAN", "program": "dft", "energy_above_hull_meV_per_atom": 87, "magnetic_order": "none"}, "notes_on_the_results": {"notes": ["The free electrons' plasma energy is 3.44 eV (3.1 across c and 4.0 along c). The plasmon is given for light polarised along c, where the crystal conducts best. That polarisation's ε₁ first rises through zero at 1.22 eV, but with an ε₂ of 58 that is too damped to count as a plasmon. The lowest zero that is sharp, or has little loss, is the plasmon at 9.83 eV.", "For light polarised along c, the ε₂ of the transitions between bands is already over 1 at 0.3 eV, the lowest energy that is looked at, so no onset is given. A clear window, in which it stays under 1 just above the plasmon, is looked for only where the plasmon lies under 5 eV.", "At 633 nm, depending on the polarisation, it reflects 70% across c and 68% along c, a contrast of 2 points.", "The absorption of a small sphere of it in water has no strong, clear peak between 0.5 and 5 eV, but rises to 47 μm² per μm³ by 5 eV. The sphere's plasmon needs ε₁ near −3.5 and a small ε₂.", "From 0.95 eV to 1.21 eV, ε₁ is negative for one polarisation and positive for another, and that is the widest of several such stretches. But to count as hyperbolic it has to be larger in size than ε₂ in both, and no such range is 0.05 eV wide. Within that stretch it comes nearest at 1.17 eV, where ε is 2.7 + 70i across c and −2.9 + 59i along c."]}, "run_times": {"this_property": ["r²SCAN single point with independent-particle optics (13 atoms, 375 k-points, 222 bands, k·p interpolation between the k-points): 3.8 min on 4 vCPUs (Intel Xeon)."]}}